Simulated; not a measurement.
{"material": "amorphous B₅₉H₄₁ at 1.688 g/cm³", "family": "covalent amorphous films", "design": {"base": "B", "second": "H", "second_percent": 41, "third": null, "third_percent": 0, "fourth": null, "fourth_percent": 0, "packing": 89}, "nominal_atomic_percent": {"B": 59.0, "H": 41.0}, "method": "One cell of this glass, which learned potentials quenched from the melt and DFT then relaxed. One cell's values scatter about the glass's. Springs hindered gas molecules from forming while it was hot, and where there is Si they also hinder any O from bonding to C or H. The density is an input. So fast a quench leaves far more dangling bonds than a real film has, and the composition may really crystallise or unmix. VASP then calculated the cells in r²SCAN+rVV10 at one k-point, without spin. A cell counts as relaxed if no force is over 0.15 eV/Å. A learned potential proposes how the ions follow a strain or a field, and directions in which it slides are pinned. That can leave one cell's modulus a fifth too high. The moduli are Voigt's averages, an upper bound. Neighbours are counted within 0.4 Å of the sum of their covalent radii but not across four-membered rings, and their means are over the atoms other than hydrogen. The mean bond length averages each kind of bond's median, and leaves out bonds to hydrogen. The formation energy is from the elements' crystals and molecules, whose runs had their own cutoff and k-meshes, with no correction. The electrons' responses are plain r²SCAN's. The spectrum is of independent electrons on a finer mesh, with the empty bands raised by HSE06's shift. The index is at 633 nm, from ε∞ in a finite field, with that spectrum's dispersion. A defect's absorption can pull a cell's index below √ε∞.", "check_against_measurements": {"summary": "Against measurements on deposited films, at their measured densities, this method's mean error, and its root-mean-square error in a change, were: Young's modulus 15% high and 31% (9 cases, and 4 with no value); index 31% high and 76% (10 cases, and 7 with no value); dielectric constant κ 4% low and 23% (13 cases, and 1 with no value). Over amorphous materials of all sorts, they were 1% high and 2% for 50 bond lengths, and 1% high and 13% for 53 coordination numbers. The index did no better than predicting no change. No formation energy or thermal conductivity was compared.", "properties": {"Young's modulus": {"bar": "missed, with an error in a change of 31%, against a bar of 22% and 143% for predicting no change", "least_change_taken_as_resolved": "37%"}, "dielectric constant κ": {"bar": "missed, with an error in a change of 23%, against a bar of 15% and 40% for predicting no change", "least_change_taken_as_resolved": "27%"}, "mean bond length": {"bar": "missed, with an error in a change of 2.7% among films, against a bar of 2% and 22% for predicting no change", "least_change_taken_as_resolved": "4%"}, "mean coordination number": {"bar": "missed, with an error in a change of 13% (15% among films), against a bar of 10% and 69% for predicting no change", "least_change_taken_as_resolved": "17%"}}, "failed": {"refractive index": "an error in a change of 76%, against a bar of 3.5% and 18% for predicting no change"}}, "atoms_in_the_cell": {"B": 84, "H": 58}, "density_g_per_cm3": 1.688, "youngs_modulus_gpa": 132.416, "mean_coordination": 6.167, "mean_bond_length_angstrom": 1.766, "formation_energy_ev_per_atom": 0.042, "pressure_gpa": 7.778, "bulk_modulus_gpa": 86.386, "shear_modulus_gpa": 53.199, "failures": [], "structure_from_the_learned_potential": {"cubic_cell_side_angstrom": 9.833, "positions_angstrom": {"B": [[0.893, 1.365, 9.246], [5.07, 6.537, 6.996], [5.35, 2.556, 1.514], [8.722, 4.139, 3.566], [0.068, 5.432, 1.107], [8.22, 2.871, 0.883], [2.395, 6.666, 2.523], [9.703, 6.856, 3.909], [7.141, 6.746, 9.058], [7.389, 8.083, 8.087], [5.86, 4.216, 4.102], [9.187, 3.914, 1.875], [0.982, 3.882, 1.433], [1.186, 4.114, 8.311], [5.682, 5.534, 2.885], [7.557, 4.501, 4.78], [3.513, 2.45, 8.17], [3.339, 2.34, 3.694], [4.379, 6.596, 9.785], [1.77, 9.398, 2.517], [1.484, 9.792, 5.466], [9.499, 7.599, 5.476], [6.696, 5.379, 1.491], [1.355, 1.411, 6.39], [6.74, 8.313, 0.006], [9.402, 4.661, 8.012], [5.795, 0.589, 3.797], [6.458, 9.446, 8.397], [2.503, 1.926, 9.498], [8.802, 5.458, 9.398], [1.608, 7.934, 1.63], [8.03, 4.538, 0.731], [2.451, 8.347, 5.534], [2.667, 3.586, 9.074], [5.986, 8.242, 6.948], [1.435, 6.102, 3.78], [7.154, 6.489, 2.799], [2.138, 1.086, 7.962], [3.853, 6.649, 8.185], [4.416, 1.451, 2.562], [4.279, 3.331, 2.626], [5.198, 9.33, 9.576], [6.112, 1.096, 2.124], [8.308, 5.322, 2.278], [4.834, 9.317, 7.922], [7.311, 1.488, 3.283], [9.104, 8.511, 4.056], [8.317, 5.824, 3.919], [1.347, 6.901, 5.384], [2.73, 9.342, 4.087], [3.032, 8.24, 2.6], [0.02, 2.447, 1.369], [6.697, 6.631, 7.45], [0.15, 1.291, 7.725], [6.013, 6.567, 0.436], [6.017, 3.882, 2.386], [4.969, 7.976, 0.699], [1.153, 2.992, 9.756], [0.632, 9.741, 3.876], [3.952, 0.801, 4.216], [0.649, 6.646, 2.294], [1.634, 4.681, 0.125], [2.82, 2.255, 6.633], [8.206, 3.727, 9.01], [0.176, 8.447, 2.53], [2.856, 7.287, 4.153], [4.215, 7.967, 7.227], [5.245, 1.244, 5.329], [3.858, 2.188, 5.315], [6.595, 5.876, 4.315], [6.734, 1.857, 4.828], [1.503, 3.162, 6.152], [7.003, 2.513, 1.924], [5.402, 2.997, 5.481], [0.637, 5.674, 9.019], [4.165, 3.683, 4.468], [2.653, 3.804, 7.358], [0.957, 8.358, 6.334], [9.661, 9.315, 5.416], [7.192, 3.179, 3.606], [9.728, 2.904, 8.403], [3.896, 8.204, 9.055], [5.509, 5.834, 8.602], [0.021, 2.467, 6.596]], "H": [[6.412, 0.204, 1.45], [4.814, 5.832, 6.099], [8.909, 1.869, 0.563], [9.18, 8.824, 1.765], [0.506, 0.501, 0.117], [3.553, 4.034, 2.027], [4.635, 6.002, 2.709], [3.005, 1.401, 0.578], [8.515, 8.336, 7.849], [9.743, 3.752, 4.023], [5.968, 9.243, 3.825], [3.551, 4.654, 4.731], [9.12, 4.995, 6.926], [5.527, 4.648, 8.637], [1.559, 5.968, 6.083], [7.557, 8.69, 0.773], [6.179, 6.718, 4.997], [4.856, 0.512, 0.204], [5.075, 2.68, 0.373], [7.77, 4.197, 5.887], [8.344, 0.939, 3.285], [0.952, 6.736, 8.621], [1.56, 4.952, 3.965], [2.187, 2.404, 3.435], [3.452, 8.461, 6.327], [2.817, 8.579, 9.32], [7.375, 5.957, 6.781], [8.701, 7.051, 6.135], [4.27, 8.312, 1.934], [3.859, 6.78, 4.519], [7.976, 8.737, 3.826], [8.895, 2.659, 5.963], [6.29, 8.603, 5.865], [7.011, 0.654, 8.253], [7.136, 7.639, 2.562], [5.535, 0.644, 6.282], [4.679, 2.314, 8.272], [0.331, 1.02, 3.628], [2.406, 9.788, 8.039], [1.421, 3.881, 5.23], [3.664, 5.962, 0.612], [1.859, 0.525, 1.861], [8.831, 0.194, 5.841], [3.276, 4.686, 6.906], [0.293, 1.599, 2.113], [4.309, 0.434, 7.521], [5.73, 3.481, 6.513], [0.952, 8.289, 7.512], [2.817, 6.154, 8.008], [7.189, 3.57, 8.425], [3.799, 0.767, 1.832], [7.551, 1.627, 5.64], [3.035, 5.799, 2.089], [1.553, 8.023, 0.464], [2.978, 4.587, 0.054], [1.748, 3.748, 2.31], [9.211, 0.404, 7.815], [8.418, 6.639, 9.288]]}}, "structure_relaxed_by_dft": {"cubic_cell_side_angstrom": 9.833, "positions_angstrom": {"B": [[0.93, 1.367, 9.322], [5.031, 6.494, 7.056], [5.426, 2.437, 1.501], [8.668, 4.208, 3.658], [0.1, 5.418, 1.06], [8.337, 2.853, 1.022], [2.382, 6.67, 2.552], [9.707, 6.902, 3.809], [7.4, 7.051, 9.235], [7.506, 8.042, 7.902], [5.755, 4.222, 4.039], [9.268, 3.955, 2.009], [1.053, 3.942, 1.456], [1.133, 4.08, 8.157], [5.64, 5.498, 2.726], [7.417, 4.573, 4.785], [3.492, 2.438, 8.118], [3.29, 2.314, 3.587], [4.563, 6.696, 9.816], [1.709, 9.408, 2.59], [1.4, 9.752, 5.495], [9.452, 7.473, 5.449], [6.718, 5.249, 1.403], [1.239, 1.395, 6.44], [7.225, 8.802, 9.478], [9.335, 4.605, 8.017], [5.715, 0.573, 3.838], [6.651, 9.521, 8.02], [2.557, 1.936, 9.511], [8.838, 5.488, 9.427], [1.619, 7.973, 1.643], [8.178, 4.537, 0.785], [2.388, 8.315, 5.543], [2.636, 3.604, 9.048], [5.996, 8.178, 6.881], [1.377, 6.058, 3.758], [7.059, 6.495, 2.673], [2.126, 1.064, 8.001], [3.801, 6.724, 8.276], [4.447, 1.326, 2.544], [4.279, 3.256, 2.508], [5.584, 9.402, 9.428], [6.192, 1.029, 2.205], [8.347, 5.371, 2.293], [4.954, 9.345, 7.846], [7.298, 1.504, 3.432], [8.985, 8.456, 4.057], [8.15, 5.918, 3.907], [1.347, 6.861, 5.382], [2.623, 9.378, 4.154], [3.002, 8.268, 2.71], [0.124, 2.493, 1.547], [6.631, 6.425, 7.794], [0.143, 1.229, 7.826], [6.149, 6.091, 0.018], [6.034, 3.816, 2.357], [5.868, 7.789, 0.164], [1.191, 2.981, 9.833], [0.559, 9.734, 3.911], [3.9, 0.823, 4.201], [0.645, 6.659, 2.276], [1.596, 4.718, 0.081], [2.745, 2.223, 6.598], [8.206, 3.683, 9.102], [0.138, 8.44, 2.543], [2.776, 7.213, 4.206], [4.262, 7.977, 7.236], [5.149, 1.294, 5.331], [3.734, 2.207, 5.26], [6.439, 5.944, 4.216], [6.663, 1.905, 4.939], [1.415, 3.188, 6.23], [7.075, 2.452, 1.994], [5.262, 3.062, 5.45], [0.638, 5.633, 8.858], [4.064, 3.694, 4.367], [2.649, 3.811, 7.324], [0.913, 8.292, 6.363], [9.538, 9.23, 5.452], [7.128, 3.21, 3.649], [9.695, 2.829, 8.543], [4.166, 8.306, 9.049], [5.12, 5.612, 8.526], [9.752, 2.476, 6.769]], "H": [[6.532, 0.071, 1.634], [4.82, 5.824, 6.116], [9.045, 1.839, 0.803], [9.136, 8.813, 1.785], [0.526, 0.554, 0.252], [3.632, 3.97, 1.826], [4.608, 5.967, 2.49], [3.11, 1.464, 0.592], [8.597, 8.105, 7.494], [9.62, 3.798, 4.236], [5.924, 9.236, 3.924], [3.418, 4.661, 4.572], [9.008, 4.888, 6.93], [5.004, 4.437, 8.483], [1.531, 5.928, 6.093], [8.064, 9.3, 0.312], [5.972, 6.767, 4.892], [5.189, 0.482, 0.2], [5.2, 2.569, 0.348], [7.629, 4.323, 5.905], [8.343, 0.989, 3.548], [0.89, 6.702, 8.452], [1.409, 4.9, 3.94], [2.15, 2.388, 3.283], [3.442, 8.409, 6.314], [3.243, 8.802, 9.584], [7.285, 5.661, 7.189], [8.712, 6.804, 6.086], [4.114, 8.429, 2.32], [3.785, 6.71, 4.575], [7.863, 8.695, 3.816], [8.788, 2.739, 6.166], [6.272, 8.404, 5.754], [7.115, 0.694, 7.605], [7.018, 7.634, 2.324], [5.443, 0.739, 6.308], [4.669, 2.364, 8.214], [0.2, 1.002, 3.705], [2.443, 9.769, 8.015], [1.32, 3.876, 5.28], [3.838, 6.387, 0.839], [1.836, 0.558, 1.964], [8.713, 0.098, 5.91], [3.26, 4.698, 6.857], [0.458, 1.692, 2.311], [4.332, 0.454, 7.566], [5.543, 3.59, 6.472], [0.882, 8.218, 7.539], [2.68, 6.412, 8.171], [7.142, 3.54, 8.588], [3.881, 0.595, 1.809], [7.433, 1.776, 5.816], [2.998, 5.796, 2.081], [1.605, 8.064, 0.463], [2.951, 4.688, 9.779], [1.94, 3.917, 2.218], [9.219, 0.333, 7.928], [8.602, 6.797, 9.556]]}}, "run_times": ["melt and quenches on learned NEPs in LAMMPS, and an anneal on PET-MAD-S 1.6, 6 runs (138 to 142 atoms): 10,803 to 11,289 s each on 4 vCPUs (AMD EPYC).", "r²SCAN+rVV10 relaxation in VASP, 6 runs (138 to 142 atoms): 597 to 2,754 s each on 16 vCPUs (AMD EPYC, Intel Xeon).", "r²SCAN response to a field in VASP, with no result, 2 runs: 2,338 to 2,545 s each on 16 vCPUs (AMD EPYC).", "r²SCAN+rVV10 elastic constants in VASP, 5 runs (138 to 142 atoms): 853 to 1,270 s each on 16 vCPUs (AMD EPYC, Intel Xeon).", "HSE06 levels in VASP, 4 runs (138 to 142 atoms): 64 to 79 s each on 16 vCPUs (AMD EPYC, Intel Xeon).", "r²SCAN optical spectrum in VASP, 4 runs (138 to 142 atoms): 212 to 286 s each on 16 vCPUs (AMD EPYC, Intel Xeon).", "r²SCAN response to a field in VASP, 2 runs (138 to 142 atoms): 652 to 950 s each on 16 vCPUs (AMD EPYC).", "r²SCAN+rVV10 force constants in VASP, with no result: 423 s on 16 vCPUs (AMD EPYC).", "r²SCAN+rVV10 elastic constants in VASP, with no result: 506 s on 16 vCPUs (AMD EPYC).", "r²SCAN+rVV10 force constants in VASP (142 atoms): 1,036 s on 16 vCPUs (AMD EPYC)."]}